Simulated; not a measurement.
{"formula": "HfZrZn6", "space_group": "P-6m2", "property": "Bader charges", "method": {"name": "r²SCAN, with Bader's analysis of the density", "program": "our DFT code", "known_error": "In our tests on over 100 crystals, our DFT code's and VASP's mean charges of an element differed by 0.01 e in the median, and by about 0.3 e at most, in perchlorates, where our DFT code's match a calculation with all the electrons."}, "notes": ["A Bader charge is not an oxidation state: in a salt it's usually smaller, and in an alloy it also counts how the atoms share the space.", "Our own script averages the atoms' charges, and gives any maximum of the density on a bond between two like atoms of a non-metal or metalloid to those atoms.", "Electrons between the atoms, as in an electride, count as an atom's unless the density has a maximum there.", "The values leave out spin–orbit coupling."], "values": {"mean_charges_e": {"Hf": 1.41, "Zr": 1.39, "Zn": -0.47}, "mean_basin_volumes_Å3": {"Hf": 15.1, "Zr": 15.0, "Zn": 16.1}}, "structure": {"cell": {"a": 5.818, "c": 4.319}, "sites": [["Hf", "1a", 0, 0, 0], ["Zr", "1d", "1/3", "2/3", 0.5], ["Zn", "3j", 0.5104, 0.4896, 0], ["Zn", "3k", 0.8247, 0.1753, 0.5]], "relaxed_in": "r²SCAN", "starting_structure": "a calculated one, made by putting other elements into a structure from the Materials Project or the Crystallography Open Database and relaxing it with the learned potential PET-OMat"}, "ground_state": {"method": "r²SCAN", "program": "our DFT code", "energy_above_hull_meV_per_atom": 8, "magnetic_order": "none"}, "run_times": {"this_property": ["Our DFT code, r²SCAN single point with Bader charges (8 atoms, 972 k-points): 37 s on 4 vCPUs (AMD EPYC)."]}}